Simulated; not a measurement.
{"formula": "NiPtCuSn", "space_group": "F-43m", "property": "Bader charges", "method": {"name": "r²SCAN, with Bader's analysis of the density", "program": "our DFT code", "known_error": "In our tests on over 100 crystals, our DFT code's and VASP's mean charges of an element differed by 0.01 e in the median, and by about 0.3 e at most, in perchlorates, where our DFT code's match a calculation with all the electrons."}, "notes": ["A Bader charge is not an oxidation state: in a salt it's usually smaller, and in an alloy it also counts how the atoms share the space.", "Our own script averages the atoms' charges, and gives any maximum of the density on a bond between two like atoms of a non-metal or metalloid to those atoms.", "Electrons between the atoms, as in an electride, count as an atom's unless the density has a maximum there.", "The values leave out spin–orbit coupling."], "structure": {"cell": {"a": 6.139}, "sites": [["Ni", "4a", 0, 0, 0], ["Pt", "4b", 0.5, 0.5, 0.5], ["Cu", "4c", 0.25, 0.25, 0.25], ["Sn", "4d", 0.75, 0.75, 0.75]], "relaxed_in": "r²SCAN", "starting_structure": "a calculated one from the Open Quantum Materials Database"}, "values": {"mean_charges_e": {"Ni": -0.04, "Pt": -0.99, "Cu": 0.23, "Sn": 0.81}, "mean_basin_volumes_Å3": {"Ni": 12.3, "Pt": 19.2, "Cu": 11.3, "Sn": 14.9}}, "ground_state": {"method": "r²SCAN", "program": "our DFT code", "energy_above_hull_meV_per_atom": 114, "magnetic_order": "none"}, "run_times": {"this_property": ["Our DFT code, r²SCAN single point with Bader charges (4 atoms, 15×15×15 k-mesh): 22 s on 4 vCPUs (Intel Xeon)."]}}